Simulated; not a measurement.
{"formula": "Sc", "space_group": "P6_3/mmc", "property": "relaxed structure and ground state", "method": {"name": "rVV10", "program": "VASP 6.6.1", "in_general": "The crystal is relaxed with density functional theory in VASP, a plane-wave PAW code, using rVV10, a nonlocal van der Waals functional, with spin. DFT starts from a learned potential's guess (PET-MAD or PET-OMat) where that lies near the starting structure, and from the starting structure too where the guess goes far. A few collinear magnetic orders are tried wherever a moment survives, and the relaxation keeps the starting symmetry unless such an order lowers it. All this is at 0 K, for perfectly ordered crystals, without zero-point energy, spin–orbit coupling or a Hubbard U. VASP gives the energies, forces and stresses, and our own optimiser moves the atoms and the cell, with the stress corrected for the finite cutoff."}, "structure": {"cell": {"a": 3.306, "c": 5.139}, "sites": [["Sc", "2c", "1/3", "2/3", 0.25]], "relaxed_in": "rVV10", "starting_structure": "a measured one from the Crystallography Open Database", "before_relaxation": {"space_group": "P6_3/mmc", "cell": {"a": 3.309, "c": 5.268}, "sites": [["Sc", "2c", "1/3", "2/3", 0.25]]}}, "values": {"volume_Å3_per_atom": 24.32, "density_g_per_cm3": 3.07, "formation_energy_eV_per_atom": 0.0, "band_gap_eV": 0.0, "magnetic_order": "none"}, "measured": ["Measured at an unlisted temperature: a = 3.309 Å and c = 5.268 Å (Saw et al., Physical Review B, 1983; COD 9011704). The relaxed volume is 2.6% smaller."], "notes_on_the_results": {"notes": ["Relaxed Sc: space group P6_3/mmc, 2 atoms in the primitive cell, 24.32 Å³ per atom, 3.07 g/cm³", "Neighbours: Sc has 12 Sc (6 at 3.20 and 6 at 3.31 Å) [anticuboctahedron].", "Formation energy: 0.000 eV per atom, from hcp Sc (space group P6_3/mmc).", "Magnetism: no moments. No lower state came from starting with parallel or opposed spins.", "Band gap (rVV10): none, so it is a metal. The density of states at the Fermi level, averaged over about 0.1 eV, is 2.04 per eV per atom."]}, "run_times": {"this_calculation": ["VASP, rVV10 single point, 6 runs (light settings): from 18 s (2 atoms, 1,152 k-points) to 1.8 min (4 atoms, 576 k-points, spin-polarised) on 16 vCPUs, summing to 4.9 min.", "The learned potential PET-OMat, finite-difference Hessian to precondition DFT's relaxation, 2 runs (2 atoms): 7 to 8 s each on 4 vCPUs (AMD EPYC).", "VASP, rVV10 relaxation, 2 runs (2 atoms): 71 s (2,816 k-points, 3 steps) and 1.8 min (1,152 k-points, 5 steps) on 16 vCPUs.", "VASP, rVV10 single point with band energies (2 atoms, 1,152 k-points, bands at 188 k-points): 36 s on 16 vCPUs (AMD EPYC).", "Together these used 2.3 vCPU-hours."]}}